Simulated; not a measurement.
{"formula": "K2CdGeSe4", "space_group": "I-4", "property": "effective masses", "method": {"name": "r²SCAN+rVV10 without spin–orbit coupling or phonons, as the bare bands' conductivity masses, averaged over each edge's carriers at 300 K", "program": "The DFT code and BoltzTraP2 26.3.1", "known_error": "In our tests against HSE06 with spin–orbit coupling, r²SCAN's mean masses were 8% off for the electrons of 12 semiconductors and 13% off for the holes of nine, which were mostly too light."}, "notes": ["A carrier's mass is the harmonic mean over directions.", "The distance to the next band is the least at one k-point, among the states within 0.1 eV of the edge.", "The remaining notes are on the crystal's structure and ground state.", "The gap in r²SCAN+rVV10 is typically 20 to 30% too narrow, by our tests."], "structure": {"cell": {"a": 7.552, "c": 8.362}, "sites": [["K", "2a", 0, 0, 0], ["K", "2c", 0, 0.5, 0.25], ["Cd", "2b", 0, 0, 0.5], ["Ge", "2d", 0, 0.5, 0.75], ["Se", "8g", 0.1633, 0.2847, 0.6077]], "relaxed_in": "r²SCAN+rVV10", "starting_structure": "a calculated one from the Alexandria database"}, "values": {"electron_mass_mₑ": 0.32, "electron_masses_by_direction_mₑ": {"in the ab plane": 0.31, "along c": 0.36}, "electron_density_of_states_mass_mₑ": 0.31, "effective_density_of_conduction_states_at_300_K_per_cm3": 4.3e+18, "conduction_bottom_at": "Γ", "distance_to_the_next_conduction_band_eV": 1.92, "hole_mass_mₑ": 0.85, "hole_masses_by_direction_mₑ": {"in the ab plane": 1.3, "along c": 0.5}, "hole_density_of_states_mass_mₑ": 0.87, "effective_density_of_valence_states_at_300_K_per_cm3": 2e+19, "valence_top_at": "Γ", "distance_to_the_next_valence_band_eV": 0.63}, "ground_state": {"method": "r²SCAN+rVV10", "program": "dft", "energy_above_hull_meV_per_atom": 42, "magnetic_order": "none"}, "notes_on_the_results": {"notes": ["The remaining notes are on the crystal's structure and ground state.", "The crystal lies 42 meV per atom above another structure of this formula, one from Alexandria in space group I-42m."]}, "run_times": {"this_property": ["r²SCAN+rVV10 single point with band energies, 2 runs (8 atoms, 45 k-points): 22 s (bands at 36 k-points) and 31 s (bands at 59 k-points) on 4 vCPUs (Intel Xeon).", "r²SCAN+rVV10 single point with band energies, 4 runs (8 atoms, 45 k-points): from 15 s (bands at 152 k-points) to 33 s (bands at 320 k-points) on 16 vCPUs (Intel Xeon), summing to 88 s.", "BoltzTraP2, band interpolation and Boltzmann transport (8 atoms, 4 bands, 331 irreducible k-points): 10 s on 4 vCPUs (Intel Xeon).", "Together these used 28 vCPU-minutes."]}}